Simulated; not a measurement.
{"formula": "K2ZrGeS5", "space_group": "Cmc2_1", "property": "refractive index and optical absorption", "method": {"name": "r²SCAN+rVV10 by independent particles, moved to HSE06's gap, without excitons, local fields, phonons or spin–orbit coupling", "program": "dft", "known_error": "In our tests on 54 crystals with direct gaps over 1.2 eV, it missed the refractive index measured below the gap by 3% on average, while Abbe numbers were about a quarter too high, and absorption near the edge was often only half the measured."}, "notes": ["The onsets share the error of HSE06's gap. In our tests on 150 semiconductors to which it gave 1 to 4 eV, HSE06 missed the measured gap by 0.3 eV on average, and was up to about 1 eV too narrow in ionic ones.", "The remaining notes are on the crystal's structure and ground state.", "The gap in r²SCAN+rVV10 is typically 20 to 30% too narrow, by our tests."], "caution": "Some of these results are doubtful; see the notes after them.", "structure": {"cell": {"a": 3.739, "b": 18.187, "c": 13.435}, "sites": [["K", "4a", 0, 0.1221, 0], ["K", "4a", 0, 0.1331, 0.3576], ["Zr", "4a", 0, 0.2123, 0.6488], ["Ge", "4a", 0, 0.4395, 0.2638], ["S", "4a", 0, 0.0483, 0.6596], ["S", "4a", 0, 0.302, 0.0266], ["S", "4a", 0, 0.3171, 0.2894], ["S", "4a", 0, 0.3379, 0.6778], ["S", "4a", 0, 0.4983, 0.399]], "relaxed_in": "r²SCAN+rVV10", "starting_structure": "a calculated one from the Alexandria database"}, "values": {"refractive_index_at_long_wavelengths": 2.25, "electronic_permittivity": 5.08, "refractive_index_at_589_nm": 2.39, "refractive_index_at_589_nm_by_polarisation": {"along a": 2.44, "along b": 2.42, "along c": 2.32}, "birefringence_at_long_wavelengths": 0.111, "birefringence_at_589_nm": 0.115, "abbe_number": null, "onset_of_direct_absorption_at_1_per_μm_eV": 1.95, "onset_above_band_gap_eV": 0.17, "onset_of_direct_absorption_at_10_per_μm_eV": 3.54, "direct_absorption_at_589_nm_per_μm": 1.2, "efficiency_of_an_ideal_solar_cell_0.5_μm_thick_by_direct_absorption_percent": 18.4}, "ground_state": {"method": "r²SCAN+rVV10", "program": "dft", "energy_above_hull_meV_per_atom": 34, "magnetic_order": "none"}, "notes_on_the_results": {"notes": ["Every transition is moved up by 0.64 eV, which makes the least direct gap 1.78 eV, as in HSE06. That is also its band gap.", "The transition across r²SCAN+rVV10's least direct gap, at Γ, is weak: its Kane energy 2|p|²/m is 0.22 eV, as a mean over polarisations (0.65 along a, 0.00 along b and 0.00 along c). The first transition at that point whose mean Kane energy is 1 eV or more lies 1.94 eV higher.", "Some polarisation reaches 1 per μm at 1.80 eV, and at 2.72 eV all of them do, a spread of 0.92 eV. By axis, it is first reached at 1.80 eV along a, 2.60 eV along b and 2.43 eV along c. In between, the strongest absorption falls back to 1.1 per μm, at 2.43 eV.", "Up to 9 eV, the mean ε₂, smoothed by 0.1 eV, has peaks of 5.6 at 4.5 eV, 5.9 at 5.9 eV and 5.9 at 7.0 eV.", "Light of 589 nm lies above the direct gap, so the index there is the real part of a complex one, which we haven't tested and which can change fast with the wavelength. The mean index rises by 0.0843 from 656 to 486 nm, for an Abbe number of 16.5, which doesn't count, since the crystal absorbs at or near those wavelengths.", "Sunlight (AM1.5G) offers 20.1 mA/cm² above the band gap of 1.78 eV, of which a film 500 nm thick on a mirror, with no reflection at its front, absorbs 13.6. With only the radiative loss of a perfect absorber with that gap, a film's efficiency would be 18.4%."]}, "run_times": {"this_property": ["HSE06 single point with band energies (18 atoms, 40 k-points, bands at 2 k-points): 37 s on 32 vCPUs (Intel Xeon).", "r²SCAN+rVV10 single point with independent-particle optics (18 atoms, 81 k-points, 167 bands, k·p interpolation between the k-points): 53 s on 16 vCPUs (Intel Xeon).", "r²SCAN+rVV10 single point with independent-particle optics (18 atoms, 81 k-points, 1 k-point for the optics, 38 empty bands): 34 s on 16 vCPUs (Intel Xeon).", "Together these used 43 vCPU-minutes."]}}